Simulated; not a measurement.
{"formula": "MgNiPt4Ga2", "space_group": "P4/mmm", "property": "relaxed structure and formation energy", "method": {"name": "r²SCAN", "program": "our DFT code", "known_error": "On magnetic metals in our tests, it missed measured formation enthalpies by 0.08 eV per atom and volumes by 2% on average. Its competing phases and elements may have used any of our builds. Put on one zero, their energies agreed within 0.13 meV per atom in nine of ten, but about one magnetic run in fifty ended in another state."}, "notes": ["A learned potential took the relaxation's first steps, and DFT finished it. No distortion of lower symmetry was looked for, except any that an order of spins or orbitals brings, so the crystal may be unstable against one.", "The values with spin–orbit coupling rest on a further run, with no atom moved and the spins started along c. All the others leave it out. In our tests on six compounds, our DFT code and VASP differed by 0.01 eV per atom on average in the coupling's effect on the formation energy.", "The hull is built from a list of measured and predicted phases of these elements, in the same method. Most of those were relaxed by a learned potential and then loosely by DFT, which in a few left the potential's cell as it was.", "In our tests the cohesive energies of 22 transition metals missed by 0.4 eV per atom on average, and a compound carries its elements' errors in proportion.", "The states at the Fermi level are averaged over about 0.1 eV.", "A label such as Ga1 counts that element's sites, in the structure's order.", "Our list of phases has no other structure of this formula, so none was compared."], "caution": "Some of these results are doubtful; see the notes after them.", "values": {"formation_energy_eV_per_atom": -0.654, "energy_above_hull_meV_per_atom": 17, "cohesive_energy_eV_per_atom": 5.0, "band_gap_eV": 0.0, "states_at_fermi_level_per_eV_per_atom": 0.21, "unenhanced_sommerfeld_coefficient_mJ_per_K2_per_mol_of_atoms": 0.5, "density_g_per_cm3": 14.62, "volume_Å3_per_atom": 14.23, "magnetic_order": "antiferromagnetic", "kind_of_order_is_decided_in_this_method": false, "net_moment_μB_per_formula_unit": 0.0, "formation_energy_with_spin_orbit_eV_per_atom": -0.625, "band_gap_with_spin_orbit_eV": 0.0, "states_at_fermi_level_with_spin_orbit_per_eV_per_atom": 0.21, "dimensions_of_bonding": 3, "is_polar": false, "nearest_neighbours_Å": {"Ni–Pt": 2.65, "Pt–Ga": 2.65, "Mg–Pt": 2.7}, "neighbours": {"Mg": "8 Pt at 2.70 Å and 4 Ga at 2.84 Å [cuboctahedron]", "Ni": "8 Pt at 2.65 Å and 4 Ga at 2.84 Å [cuboctahedron]", "Pt": "2 Ni at 2.65 Å, 4 Ga (2 at 2.65 and 2 at 2.70 Å), 2 Mg at 2.70 Å and 4 Pt at 2.84 Å [cuboctahedron]", "Ga1": "8 Pt at 2.65 Å and 4 Ni at 2.84 Å [cuboctahedron]", "Ga2": "8 Pt at 2.70 Å and 4 Mg at 2.84 Å [cuboctahedron]"}, "lowest_mixture_of_other_formulas": [{"formula": "Mg2Pt5Ga", "space_group": "Pbam", "share_of_atoms": 0.5, "formation_energy_eV_per_atom": -0.792, "structure_is_from": "Alexandria"}, {"formula": "PtGa", "space_group": "P6_3/mmc", "share_of_atoms": 0.25, "formation_energy_eV_per_atom": -0.708, "structure_is_from": "Alexandria"}, {"formula": "Ni2PtGa", "space_group": "P4/mmm", "share_of_atoms": 0.25, "formation_energy_eV_per_atom": -0.391, "structure_is_from": "the Materials Project"}], "energy_above_that_mixture_meV_per_atom": 17}, "structure": {"cell": {"a": 4.015, "c": 7.065}, "sites": [["Mg", "1a", 0, 0, 0], ["Ni", "1d", 0.5, 0.5, 0.5], ["Pt", "4i", 0, 0.5, 0.2562], ["Ga", "1b", 0, 0, 0.5], ["Ga", "1c", 0.5, 0.5, 0]], "relaxed_in": "r²SCAN", "before_relaxation": {"source": "a calculated one from the Open Quantum Materials Database", "space_group": "P4/mmm", "cell": {"a": 4.112, "c": 6.829}, "sites": [["Mg", "1a", 0, 0, 0], ["Ni", "1d", 0.5, 0.5, 0.5], ["Pt", "4i", 0, 0.5, 0.2556], ["Ga", "1b", 0, 0, 0.5], ["Ga", "1c", 0.5, 0.5, 0]]}}, "notes_on_the_results": {"notes": ["The formation energy is relative to hcp Mg, ferromagnetic fcc Ni, fcc Pt and α-Ga.", "The magnetic order is undecided, since the lowest states are too close to rank with confidence. Only some starts reach its moments, and DFT often gives such a metal moments that the real one lacks, so this one's may not be real.", "Its electrons could fill whole bands, but these overlap the next by at least 0.97 eV."]}, "run_times": {"relaxation_and_ground_state": ["The learned potential PET-OMat, first guess at the structure, which DFT may not use (8 atoms): 10 s on 4 vCPUs (AMD EPYC).", "Our DFT code, r²SCAN single point, 10 runs: from 6 s (8 atoms, 288 k-points, light settings) to 32 s (16 atoms, 144 k-points, spin-polarised, light settings) on 4 vCPUs (AMD EPYC), summing to 2.8 min.", "Our DFT code, r²SCAN single point, 3 runs (16 atoms, spin-polarised): from 12 s to 23 s (both of those: 144 k-points, light settings) on 16 vCPUs (AMD EPYC), summing to 53 s.", "Our DFT code, r²SCAN relaxation (8 atoms, 384 k-points, 5 steps): 17 s on 4 vCPUs (AMD EPYC).", "Our DFT code, r²SCAN single point with band energies (16 atoms, 360 k-points, bands at 100 k-points, spin-polarised): 30 s on 16 vCPUs (AMD EPYC).", "Our DFT code, r²SCAN single point with density of states (16 atoms, 100 k-points, 800-point k-mesh for the density of states, spin-polarised): 24 s on 16 vCPUs (AMD EPYC).", "Our DFT code, r²SCAN+SOC single point with density of states (16 atoms, 100 k-points, 800-point k-mesh for the density of states): 46 s on 16 vCPUs (AMD EPYC).", "Together these used 54 vCPU-minutes."]}}